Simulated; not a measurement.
{"formula": "K2CuBr2Cl", "space_group": "Cmcm", "property": "spin–orbit splittings at the band edges", "method": {"name": "r²SCAN with spin–orbit coupling", "program": "dft", "known_error": "In our tests on 11 semiconductors with no atom heavier than tellurium, r²SCAN's split-off energies were typically 5% under the measured ones (in Carrier and Wei, arXiv:cond-mat/0403409), while its gaps are usually too narrow, and its spin splittings have had only one test against measurement (Sakano et al., arXiv:1205.3005)."}, "notes": ["The bands, and so the gap, were made self-consistent with spin–orbit coupling, with no atom moved.", "The crystal has an inversion, which with time reversal keeps every level twofold, so no band's spins are split.", "The remaining notes are on the crystal's structure and ground state.", "r²SCAN binds monovalent Cu in halides too weakly against divalent Cu and the metal, by 0.3 to 0.5 eV for each Cu atom in our tests against measurement. So it makes the real CuCl, CuBr and CuI unstable, and halides with less Cu too stable.", "r²SCAN+rVV10 puts Cu's and Ag's filled d levels too high, so such a compound's gap is typically 1 to 2 eV too narrow, and can close."], "caution": "The crystal's structure or ground state is in some doubt; see the notes after the results.", "values": {"r²SCAN_gap_without_the_coupling_eV": 2.08, "r²SCAN_gap_with_the_coupling_eV": 2.07, "valence_top_at": "Γ", "conduction_bottom_at": "Γ", "valence_spin_splitting_meV": 0, "valence_spin_splitting_coefficient_α_eV_Å": 0, "conduction_spin_splitting_meV": 0, "conduction_spin_splitting_coefficient_α_eV_Å": 0}, "structure": {"cell": {"a": 15.331, "b": 6.899, "c": 6.915}, "sites": [["K", "8g", 0.1393, 0.2048, 0.25], ["Cu", "4c", 0, 0.7543, 0.25], ["Br", "8g", 0.1506, 0.6714, 0.25], ["Cl", "4a", 0, 0, 0]], "relaxed_in": "r²SCAN+rVV10", "starting_structure": "a calculated one from the Alexandria database"}, "ground_state": {"method": "r²SCAN+rVV10", "program": "dft", "energy_above_hull_meV_per_atom": 71, "magnetic_order": "none"}, "notes_on_the_results": {"notes": ["Without the coupling, neither edge is a threefold level that lies clear of the other bands, so no split-off energy is given.", "The remaining notes are on the crystal's structure and ground state.", "The crystal's relaxation moved far from the starting structure.", "The crystal's relaxation began in space group Cmc2_1 with 12 atoms in the primitive cell, and ended within 0.03 Å of the higher symmetry of space group Cmcm."]}, "run_times": {"this_property": ["r²SCAN single point, 2 runs (12 atoms): 15 s (36 k-points) and 28 s (120 k-points) on 4 vCPUs (Intel Xeon).", "r²SCAN single point with band energies (12 atoms, 36 k-points, bands at 51 k-points): 20 s on 16 vCPUs (Intel Xeon).", "r²SCAN single point with band energies (12 atoms, 36 k-points, bands at 4 k-points): 18 s on 4 vCPUs (Intel Xeon).", "r²SCAN+SOC single point with band energies (12 atoms, 36 k-points, with a search for the band edges over many further k-points): 19 s on 16 vCPUs (Intel Xeon).", "Together these used 14 vCPU-minutes."]}}